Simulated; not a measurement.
{"formula": "Ti5V", "space_group": "Amm2", "property": "magnetic moments under pressure", "method": {"name": "r²SCAN, from cells of slightly less and more volume with the shape and atoms relaxed, at 0 K", "program": "dft", "known_error": "In our tests of r²SCAN on three strongly magnetic metals, the net moment's fall with pressure was within 12% of the measured one in two of them, but three times too small in YFe₂, and in 29 crystals whose d ln m/d ln V was 1 or more, another meta-GGA found no magnetic order in half, and typically differed by a factor of two in the rest."}, "notes": ["The remaining notes are on the crystal's structure and ground state.", "r²SCAN can give a metal moments that are too large, or that the real one lacks, and can choose the wrong order."], "caution": "The crystal's structure or ground state is in some doubt; see the notes after the results.", "values": {"log_moment_slope_with_log_volume": 1.81, "hydrostatic_bulk_modulus_GPa": 106}, "structure": {"cell": {"a": 4.328, "b": 10.041, "c": 4.702}, "sites": [["Ti", "2a", 0, 0, 0], ["Ti", "4d", 0, 0.1615, 0.4945], ["Ti", "4e", 0.5, 0.1631, 0.9329], ["V", "2b", 0.5, 0, 0.4359]], "relaxed_in": "r²SCAN", "starting_structure": "a calculated one from the Open Quantum Materials Database"}, "ground_state": {"method": "r²SCAN", "program": "dft", "energy_above_hull_meV_per_atom": 47, "magnetic_order": "antiferromagnetic"}, "notes_on_the_results": {"notes": ["With 2% less and more volume (steps of 0.02 in ln V), and the shape and atoms relaxed, in the same magnetic order, the pressure changes by +2.20 and −2.05 GPa, which is a bulk modulus of 106 GPa. Each 1% of volume changes a by 0.34%, b by 0.44% and c by 0.22%.", "The integral of the spin density's size, which is 0.99 μB per atom, changes by −3.73% when squeezed and by +3.53% when stretched, so d ln m/d ln V is 1.81.", "The remaining notes are on the crystal's structure and ground state.", "The crystal's relaxation began in space group P-62m with 6 atoms in the primitive cell, and didn't keep that symmetry.", "Against the structure on which the magnetic orders were first compared, the lowest one's relaxation strains the crystal by up to 11.6% and shifts atoms by up to 0.29 Å."]}, "run_times": {"this_property": ["r²SCAN relaxation in a fixed cell, 8 runs (12 atoms, 432 k-points, spin-polarised): from 31 s (1 step) to 68 s (4 steps) on 16 vCPUs (AMD EPYC), summing to 6.1 min."]}}